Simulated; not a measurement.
{"what": "The passage of one O atom through monolayer 1H-MoS₂ with O in place of one S of the upper face.", "series": ["Non-metal atoms through monolayer 1H-MoS₂ with O in place of one S of the upper face (the atom changes)", "O atoms through openings in monolayer 1H-MoS₂ (the opening changes)", "O atoms through sheets with O in place of one chalcogen of the upper face (the sheet changes)"], "method": "Plane-wave PAW DFT in VASP 6.6.1, with Gaussian smearing of 0.01 eV, and a correction of the energy for the cell's dipole. Structures, and every value that names no other method, are from r²SCAN+rVV10 on Γ alone, at its own lattice constant. Structures, paths and vibrations are on quicker settings (450 eV, coarser grids and softer datasets), and the values under energies are single points at 500 eV. At each minimum and top the next lower total moment was tried too. So was the next higher, if the free guest and the empty sheet have that much, if moments were opposed, or if the gap for turning a spin was under 1.2 eV. Where a low-lying state had two or more unpaired electrons on separate atoms, one start with those opposed was tried as well. The values of HSE06+D3(BJ), rev-vdW-DF2, RPBE+D3(0) are single points at those structures, from r²SCAN+rVV10's lowest spin state and any of another total within 0.4 eV, and not their own minima or saddles. D3 is added by the library dftd3, with no three-body term. Each value under energies includes the change that r²SCAN+rVV10 gave on a shifted 2×2 k-mesh. The periodic cell is neutral, with one guest, and the sheet free-standing, with no substrate or field. Spin is collinear, with no spin–orbit coupling. Energies are static, with no zero-point or thermal terms, except where they say so.", "search": "The learned potential PET-MAD-S 1.6 proposed the structures: it dropped the atom on up to ten spots of each face (or of one, where they're alike) and put it at 16 random places in the sheet, all within 2.4 Å of the defect's middle, and relaxed 5 ways through, of which 1 had its minima relaxed in DFT. The minima and tops given here were then relaxed in r²SCAN+rVV10, with every atom free and the cell fixed, by our own optimiser. A hop's images were roughly relaxed across it, each with a spring to its proposed place, and its saddle was then converged with no spring. A saddle's order was tested only in the guest's own vibrations. The atom was also dropped into the widest channel in r²SCAN+rVV10 itself, and straight over the potential's best landing if that lay within the sheet and no other drop had reached it. The path is the lowest over all those hops, which may be joined through copies by symmetry. Hops that looked far lower than the highest weren't climbed. No path was tried on which the atom stays behind in place of one of the sheet's, or carries one away, so a lower route may exist.", "lab_check": "This kind missed its only measured barrier: r²SCAN+rVV10 gives 4.2 eV for H through flat graphene, four times the 1.0 eV that one lab infers for it (Sun et al., arXiv:1912.09220), perhaps of another process. H's binding to graphene is within 3% of a value inferred from its lifetime on graphite, and Si's bond in graphene's vacancy within 4% of its imaged length. Six of seven observed sites or moments are right. The exception is H on h-BN, which is seen on B in a thin film, and here rests unbonded. Nothing is checked for the chalcogenides, or for a barrier at a defect.", "known_errors": "The search can miss a lower path or minimum. Two random cases that were searched again, harder and from another seed, gave the same within 1 meV, which is too few to say how often. The cell's size is still untested for atoms. The other functionals are at the main one's lattice constant, so part of their spread is strain. In graphene and h-BN, RPBE gains about 0.8 eV for each Å by which the sheet's bonds lengthen in all, which can be most of a low barrier, and rev-vdW-DF2 a third of that. ", "definitions": "A minimum counts if the guest has pulled none of the sheet's atoms from its place and lies within 3.2 Å of the defect's axis, or else only where no other was found. A landing is the lowest such one that an atom dropped from that side relaxed into, which can lie within the sheet, or any lower one on the paths at over 2.1 Å from the middle on that side, if the way from there has the same top. A barrier is the path's top over that landing, so it leaves out the energy to get away again afterwards. The binding energy is the free atom's and the empty sheet's, less that of the deepest minimum that counts, which needn't lie on the path. A height is over the sheet's middle plane, as that lies about the atom.", "empty_sheet": {"cell": "Mo27S53O1", "lattice_constant_A": 3.176, "faces_are_alike": false, "widest_straight_channel_radius_to_the_nuclei_A": 1.78, "cell_moment_muB": 0, "gap_between_the_cells_levels_at_Γ_eV": {"r²SCAN+rVV10": 1.69, "HSE06+D3(BJ)": 2.12}, "about": "It was relaxed from the lowest form that an earlier search, in our DFT code, had found from starts near the plain cut. One whose atoms have hopped to other sites could be lower.", "largest_move_as_the_opening_relaxed_A": 0.17}, "free_atom_moment_muB": {"r²SCAN+rVV10": 2.0, "HSE06+D3(BJ)": 2.0, "rev-vdW-DF2": 2.0, "RPBE+D3(0)": 2.0}, "outcome": "In r²SCAN+rVV10 the top lies 0.2 eV over the free atom, so a landed atom leaves the sheet more easily than it passes, unless leaving has as high a barrier, which wasn't calculated. The guest is one of the sheet's own elements, so it can fill an empty site, or change places with one of the sheet's atoms. Only its own passage was searched, and such an exchange may be far easier, so no rate is given.", "energies": {"barrier_from_above_eV": {"r²SCAN+rVV10": 3.55, "HSE06+D3(BJ)": 3.95, "rev-vdW-DF2": 3.22, "RPBE+D3(0)": 3.73}, "barrier_from_below_eV": {"r²SCAN+rVV10": 3.59, "HSE06+D3(BJ)": 3.99, "rev-vdW-DF2": 3.25, "RPBE+D3(0)": 3.76}, "binding_energy_eV": {"r²SCAN+rVV10": 3.4, "HSE06+D3(BJ)": 3.22, "rev-vdW-DF2": 3.64, "RPBE+D3(0)": 3.42}, "top_over_the_free_atom_eV": {"r²SCAN+rVV10": 0.19, "HSE06+D3(BJ)": 0.77, "rev-vdW-DF2": -0.39, "RPBE+D3(0)": 0.34}, "deepest_minimum_over_half_a_molecule_of_O₂_eV": {"r²SCAN+rVV10": -0.59, "HSE06+D3(BJ)": -0.54, "rev-vdW-DF2": -0.58, "RPBE+D3(0)": -0.54}, "top_over_half_a_molecule_of_O₂_eV": {"r²SCAN+rVV10": 2.99, "HSE06+D3(BJ)": 3.45, "rev-vdW-DF2": 2.67, "RPBE+D3(0)": 3.22}, "deepest_minimum_over_an_adatom_on_the_perfect_sheet_eV": {"r²SCAN+rVV10": -0.01, "HSE06+D3(BJ)": -0.02, "rev-vdW-DF2": -0.01, "RPBE+D3(0)": -0.01}, "top_over_an_adatom_on_the_perfect_sheet_eV": {"r²SCAN+rVV10": 3.57, "HSE06+D3(BJ)": 3.98, "rev-vdW-DF2": 3.23, "RPBE+D3(0)": 3.75}}, "agreement": {"barrier_from_above": "The 4 functionals span 0.73 eV (21% of r²SCAN+rVV10's value), and agree on the sign.", "binding_energy": "The 4 functionals span 0.42 eV (12% of r²SCAN+rVV10's value), and agree on the sign.", "top_over_the_free_atom": "The 4 functionals span 1.16 eV (611% of r²SCAN+rVV10's value), and differ in sign."}, "the_guest's_vibrations_per_cm": {"about": "Harmonic, and negative where imaginary. The sheet is held still, so the top's lowest, which is taken as the one along the path, can be real. Those under about 100, or 200 for H, are within the noise.", "at_the_landing_from_above": [196, 204, 912], "at_the_top": [-300, 519, 721]}, "what_zero_point_energy_would_add_to_the_barrier_eV": 0.0, "landing_from_above": {"height_A": 2.91, "nearest_neighbours_A": {"S": [1.47]}, "moment_in_the_guest's_paw_sphere_muB": 0.0, "guest_bader_charge_e": -1.16, "largest_move_of_a_sheet_atom_A": 0.11, "cell_moment_muB": 0, "gap_between_the_cells_levels_at_Γ_eV": {"r²SCAN+rVV10": 1.69, "HSE06+D3(BJ)": 2.12}}, "landing_from_below": {"height_A": -2.94, "nearest_neighbours_A": {"S": [1.47]}, "moment_in_the_guest's_paw_sphere_muB": 0.0, "guest_bader_charge_e": -1.16, "largest_move_of_a_sheet_atom_A": 0.11, "cell_moment_muB": 0, "gap_between_the_cells_levels_at_Γ_eV": {"r²SCAN+rVV10": 1.69, "HSE06+D3(BJ)": 2.13}}, "top_of_the_path": {"height_A": -0.95, "nearest_neighbours_A": {"Mo": [1.93, 2.01, 2.39]}, "moment_in_the_guest's_paw_sphere_muB": 0.0, "guest_bader_charge_e": -0.95, "largest_move_of_a_sheet_atom_A": 0.76, "sheet_bonds_opened": ["Mo–S from 2.41 to 3.36 Å"], "cell_moment_muB": 0, "gap_between_the_cells_levels_at_Γ_eV": {"r²SCAN+rVV10": 0.8, "HSE06+D3(BJ)": 1.2}, "energy_of_deforming_the_sheet_alone_eV": 2.83}, "path": {"about": "From above to below, in r²SCAN+rVV10 on the quicker settings and the coarser mesh. Energies count from the landing from above, and the images' include the smearing's entropy. Images are only roughly relaxed, on springs, and can lie a few per cent over a saddle. Of two humps in a hop that mirror each other only one was climbed.", "steps": [{"minimum_eV": 0.0, "height_A": 2.91, "nearest_neighbours_A": {"S": [1.47]}}, {"hop": "not climbed, as it looked far lower than the highest"}, {"minimum_eV": 1.44, "height_A": 2.01, "nearest_neighbours_A": {"S": [1.56], "Mo": [2.15]}}, {"hop": "not climbed, as it looked far lower than the highest"}, {"minimum_eV": 1.59, "height_A": 1.42, "nearest_neighbours_A": {"S": [1.66], "Mo": [2.1, 2.16]}}, {"hop": "climbed", "top_eV": 2.93, "images_height_A": [1.42, 1.74, 1.36, 1.0, 0.78, 0.43, 0.07], "images_eV": [1.59, 1.37, 1.9, 2.52, 2.93, 1.97, 1.79], "images_cell_moment_muB": [0.0, 0.0, 0.0, 0.0, 0.0, 0.0, 0.0], "its_dips_relaxed": [{"minimum_eV": 1.0, "height_A": 1.96, "nearest_neighbours_A": {"S": [1.56], "Mo": [2.12]}}]}, {"minimum_eV": 1.79, "height_A": 0.07, "nearest_neighbours_A": {"Mo": [1.93, 1.93, 1.95]}}, {"hop": "climbed", "top_eV": 3.65, "images_height_A": [0.07, -0.34, -0.79, -0.95, -1.58, -1.9, -2.05, -1.78, -1.58], "images_eV": [1.79, 1.97, 2.91, 3.65, 1.99, 1.52, 1.83, 2.0, 1.61], "images_cell_moment_muB": [0.0, 0.0, 0.0, 0.0, 0.0, 0.0, 0.0, 0.0, 0.0], "its_dips_relaxed": [{"minimum_eV": 1.23, "height_A": -2.09, "nearest_neighbours_A": {"S": [1.56], "Mo": [2.16]}}]}, {"minimum_eV": 1.61, "height_A": -1.58, "nearest_neighbours_A": {"S": [1.65], "Mo": [2.14, 2.14]}}, {"hop": "not climbed, as it looked far lower than the highest"}, {"minimum_eV": 1.23, "height_A": -2.09, "nearest_neighbours_A": {"S": [1.56], "Mo": [2.16]}}, {"hop": "not climbed, as it looked far lower than the highest"}, {"minimum_eV": 0.03, "height_A": -3.05, "nearest_neighbours_A": {"S": [1.47]}}, {"hop": "not climbed, as it looked far lower than the highest"}, {"minimum_eV": -0.03, "height_A": -2.94, "nearest_neighbours_A": {"S": [1.47]}}], "crosses_this_far_from_the_axis_A": 1.8}, "structures": {"about": "Cartesian positions in Å, from r²SCAN+rVV10, of the guest and then of 24 of the sheet's atoms about its way.", "cell": [[14.29, 8.25, 0.0], [-14.29, 8.25, 0.0], [0.0, 0.0, 17.0]], "empty": ["Mo 3.16 -1.82 -0.02", "Mo 1.52 0.88 -0.07", "S 3.10 0.01 1.53", "S 3.17 0.01 -1.58", "Mo -1.52 0.88 -0.07", "O 0.00 0.00 1.02", "S 0.00 0.00 -1.73", "S -1.56 2.68 1.53", "S -1.60 2.74 -1.58", "Mo 0.00 3.65 -0.02", "S 1.56 2.68 1.53", "S 1.60 2.74 -1.58", "Mo -1.58 -4.57 0.00", "Mo -3.16 -1.82 -0.02", "S -1.55 -2.69 1.53", "S -1.58 -2.75 -1.58", "Mo 1.58 -4.57 0.00", "Mo 0.00 -1.76 -0.07", "S 1.55 -2.69 1.53", "S 1.58 -2.75 -1.58", "S -4.74 -2.73 1.56", "Mo -4.74 0.92 0.00", "S -3.10 0.01 1.53", "S -3.17 0.01 -1.58"], "landing_from_above": ["O -1.54 -2.69 2.89", "Mo 3.16 -1.83 -0.02", "Mo 1.53 0.89 -0.08", "S 3.10 0.01 1.53", "S 3.18 0.01 -1.58", "Mo -1.52 0.88 -0.08", "O 0.01 0.00 1.01", "S 0.01 0.02 -1.74", "S -1.55 2.68 1.53", "S -1.60 2.75 -1.58", "Mo 0.00 3.65 -0.02", "S 1.56 2.68 1.53", "S 1.60 2.75 -1.58", "Mo -1.58 -4.61 -0.02", "Mo -3.19 -1.81 -0.05", "S -1.55 -2.70 1.42", "S -1.58 -2.76 -1.58", "Mo 1.57 -4.56 0.00", "Mo 0.03 -1.74 -0.10", "S 1.54 -2.68 1.53", "S 1.59 -2.76 -1.60", "S -4.73 -2.73 1.56", "Mo -4.74 0.92 0.00", "S -3.09 0.00 1.53", "S -3.17 0.03 -1.60"], "landing_from_below": ["O -1.59 -2.78 -2.94", "Mo 3.16 -1.83 -0.02", "Mo 1.52 0.89 -0.07", "S 3.10 0.01 1.53", "S 3.17 0.01 -1.58", "Mo -1.52 0.88 -0.07", "O 0.00 0.02 1.03", "S 0.00 0.00 -1.72", "S -1.55 2.69 1.53", "S -1.60 2.74 -1.59", "Mo 0.00 3.65 -0.03", "S 1.56 2.69 1.53", "S 1.60 2.74 -1.59", "Mo -1.58 -4.61 0.03", "Mo -3.19 -1.81 0.00", "S -1.55 -2.69 1.53", "S -1.58 -2.75 -1.47", "Mo 1.58 -4.57 0.01", "Mo 0.03 -1.74 -0.05", "S 1.57 -2.70 1.55", "S 1.57 -2.75 -1.58", "S -4.76 -2.74 1.58", "Mo -4.74 0.92 0.00", "S -3.10 0.03 1.55", "S -3.17 0.01 -1.58"], "top_of_the_path": ["O -1.19 -0.80 -1.04", "Mo 3.12 -1.83 -0.02", "Mo 1.55 0.93 -0.18", "S 3.05 0.03 1.50", "S 3.20 0.00 -1.62", "Mo -1.48 1.06 -0.33", "O 0.02 0.05 0.80", "S 0.13 0.62 -2.16", "S -1.54 2.67 1.45", "S -1.63 2.97 -1.69", "Mo 0.00 3.71 -0.06", "S 1.55 2.68 1.48", "S 1.64 2.84 -1.62", "Mo -1.60 -4.72 0.07", "Mo -3.13 -1.90 -0.19", "S -1.62 -2.79 1.52", "S -1.55 -3.10 -1.61", "Mo 1.59 -4.60 0.08", "Mo -0.04 -1.96 -0.01", "S 1.57 -2.73 1.62", "S 1.55 -2.80 -1.55", "S -4.67 -2.70 1.47", "Mo -4.78 0.95 -0.05", "S -3.02 0.01 1.32", "S -3.34 0.13 -1.74"]}, "run_times": ["r²SCAN+rVV10 relaxations of the perfect sheet's unit in VASP, at eight lattice constants (3 atoms): 1,317 s on 8 vCPUs (AMD EPYC).", "r²SCAN+rVV10 relaxation in VASP, with any trials of other spin states, 18 runs (81 to 82 atoms): 361 to 10,987 s each on 32 vCPUs (AMD EPYC, Intel Xeon).", "a search for resting places and paths, by the learned potential PET-MAD-S 1.6 (82 atoms): 1,078 s on 8 vCPUs (AMD EPYC).", "r²SCAN+rVV10 relaxation of one image across its path, in VASP, 12 runs (82 atoms): 1,340 to 4,220 s each on 16 vCPUs (AMD EPYC, Intel Xeon).", "r²SCAN+rVV10 search for a saddle in VASP, with the guest's vibrations and any trials of other spin states there, 2 runs (82 atoms): 2,603 to 3,745 s each on 32 vCPUs (AMD EPYC).", "single points in VASP, with any trials of other spin states, by r²SCAN+rVV10, rev-vdW-DF2, RPBE+D3(0), 4 runs (81 to 82 atoms): 2,728 to 8,666 s each on 16 vCPUs (AMD EPYC, Intel Xeon).", "single points in VASP, with any trials of other spin states, by r²SCAN+rVV10, HSE06+D3(BJ), 4 runs (81 to 82 atoms): 2,466 to 3,673 s each on 32 vCPUs (AMD EPYC).", "single points in VASP, with any trials of other spin states, by r²SCAN+rVV10 (81 atoms): 1,139 s on 16 vCPUs (AMD EPYC).", "the guest's vibrations by finite differences, in r²SCAN+rVV10, in VASP (82 atoms): 1,036 s on 16 vCPUs (AMD EPYC).", "single points in VASP, with any trials of other spin states, by r²SCAN+rVV10, rev-vdW-DF2, RPBE+D3(0), 2 runs (1 to 2 atoms): 910 to 970 s each on 8 vCPUs (AMD EPYC, Intel Xeon).", "single points in VASP, with any trials of other spin states, by r²SCAN+rVV10, HSE06+D3(BJ), 2 runs (1 to 2 atoms): 461 to 599 s each on 8 vCPUs (AMD EPYC).", "single points in VASP, with any trials of other spin states, by r²SCAN+rVV10 (1 atoms): 135 s on 8 vCPUs (AMD EPYC).", "r²SCAN+rVV10 relaxation in VASP, with any trials of other spin states (2 atoms): 500 s on 8 vCPUs (AMD EPYC)."]}